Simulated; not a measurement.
{"formula": "Cr2P", "space_group": "P-62m", "property": "surface energy and work function", "of": {"face": "(1 0 -1 0)", "termination": "Cr, with P at 0.35 Å beneath it as cut"}, "method": {"name": "r²SCAN on a slab", "program": "dft", "known_error": "In our r²SCAN tests on four faces of Fe and Ni, work functions were 0.25 to 1.0 eV too low, and Fe's mean surface energy matched measurement; other magnets' are untested."}, "notes": ["The slab was started in the crystal's magnetic order, and no other was tried at the face.", "The surface stress is rough: in our test on one face of a metal, it went from 0.8 to 1.9 N/m with the mesh and the thickness.", "The moments are sizes, for each element's outermost atoms, however deep those lie. Each is within a sphere whose radius is about 0.4 of its atom's shortest bond, so a change in that bond at the face changes the value by that alone.", "The cut breaks 27.3 Cr–P (2.38 to 2.60 Å) and 18.2 Cr–Cr (2.81 Å) bonds per nm², for the two new faces together.", "The slab is bare and stoichiometric. A learned potential (PET-OMat) chose its cut and starting positions, from which r²SCAN relaxed it, with its middle held. A reconstruction may have been missed, and no other thickness was tried.", "The remaining notes are on the crystal's structure and ground state.", "r²SCAN can give a metal moments that are too large, or that the real one lacks, and can choose the wrong order.", "r²SCAN's large moments on Cr made several metals' volumes over 5% too large in our tests."], "caution": "Some of these results are doubtful; see the notes after them.", "values": {"surface_energy_J_per_m2": 1.5, "work_function_eV": 4.49, "tensile_surface_stress_averaged_over_directions_N_per_m": 0.4, "outer_atoms_move_out_from_slab_middle_A": {"Cr": -0.18}, "moment_within_spheres_of_topmost_atoms_μB": {"Cr": 3.15}, "their_moment_within_spheres_in_the_crystal_μB": {"Cr": 3.06}}, "structure": {"cell": {"a": 6.233, "c": 3.529}, "sites": [["Cr", "3f", 0.3976, 0, 0], ["Cr", "3g", 0.7491, 0, 0.5], ["P", "1a", 0, 0, 0], ["P", "2d", "1/3", "2/3", 0.5]], "relaxed_in": "r²SCAN", "starting_structure": "a measured one from the Crystallography Open Database", "slab": {"atoms": 36, "thickness_A": 10.8, "surface_cell": {"a": 7.06, "b": 7.16, "gamma": 119.5}}}, "ground_state": {"method": "r²SCAN", "program": "dft", "energy_above_hull_meV_per_atom": 0, "magnetic_order": "ferrimagnetic"}, "notes_on_the_results": {"notes": ["Relaxed in a learned potential, the crystal itself gains a little by distorting, which may have lowered this surface energy by up to 0.12 J/m².", "The remaining notes are on the crystal's structure and ground state.", "The crystal's relaxation moved far from the starting structure.", "Its volume ends 9% larger than in the measured structure from which it began, which is beyond the usual error.", "The crystal's relaxation began in space group Imm2 with 18 atoms in the primitive cell, and ended within 0.03 Å of the higher symmetry of space group P-62m."]}, "run_times": {"this_property": ["The learned potential PET-OMat, first guess at the structure, which DFT may not use (18 atoms): 11 s on 4 vCPUs (AMD EPYC).", "The learned potential PET-OMat, screening and relaxations of candidate slabs, 4 runs: from 50 s (at most 96 atoms, 1 face) to 4.3 min (at most 96 atoms, 9 faces) on 16 vCPUs (AMD EPYC), summing to 10 min.", "r²SCAN relaxation in a fixed cell, 3 runs (spin-polarised, cell with vacuum): from 2.4 min (36 atoms, 36 k-points, 6 steps) to 4.0 min (54 atoms, 36 k-points, 7 steps) on 16 vCPUs, summing to 9.7 min.", "r²SCAN single point, 6 runs (spin-polarised): from 75 s (36 atoms, 64 k-points, cell with vacuum) to 2.9 min (54 atoms, 64 k-points, cell with vacuum) on 16 vCPUs (AMD EPYC), summing to 13 min.", "Together these used 8.8 vCPU-hours.", "These runs were for 3 cuts of its faces together."]}}